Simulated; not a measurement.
{"formula": "U2O2Te", "space_group": "I4/mmm", "property": "magnetic ordering temperature, exchange couplings and magnons", "method": {"name": "r²SCAN linear response, with a classical Monte Carlo", "program": "The DFT code and UppASD 6.0.2", "known_error": "Our tests had too few crystals with such spins to give its error, but a weak ferromagnet's temperature can be over ten times too high."}, "notes": ["These values belong to the calculated collinear order, which may well not be the real one, and another order would have others.", "The spins are turned slightly, with all the electrons free to relax, and the energy is mapped on E = −Σ J e·e over pairs of unit vectors, so a positive J favours parallel spins.", "The response is on a k-mesh of 240 points, with 212 empty bands and a smearing of 0.1 eV.", "The Curie–Weiss temperature is much rougher than an ordering temperature, and can have the wrong sign where couplings compete.", "The remaining notes are on the crystal's structure and ground state.", "A partly filled 5f shell has several states in r²SCAN, and a calculation can end in one that is up to 0.1 eV per atom above the lowest, with another gap and another ranking of the magnetic orders. In our tests, r²SCAN's volumes for metals with moments on uranium ran from 4% too small to 7% too large.", "DFT can miss strong correlation in the 5f bands of uranium, so the real states at the Fermi level may be quite different.", "Without a U, r²SCAN can turn an insulating oxide or halide with moments into a metal.", "r²SCAN can give a metal moments that are too large, or that the real one lacks, and can choose the wrong order."], "caution": "Some of these results are doubtful; see the notes after them.", "values": {"curie_temperature_K": null}, "structure": {"cell": {"a": 3.995, "c": 12.836}, "sites": [["U", "4e", 0, 0, 0.3471], ["O", "4d", 0, 0.5, 0.25], ["Te", "2a", 0, 0, 0]], "relaxed_in": "r²SCAN", "starting_structure": "a calculated one from the Materials Project"}, "ground_state": {"method": "r²SCAN", "program": "dft", "energy_above_hull_meV_per_atom": 0, "magnetic_order": "ferromagnetic", "kind_of_order_is_decided_in_this_method": false}, "notes_on_the_results": {"notes": ["Because of the f moments of U, none of the figures below is given as a value.", "An oxide or a halide without a gap is often a false metal, whose couplings can be far from the real crystal's.", "In this calculation it is a metal. Its spins are U 3.00 μB, with what they induce around them. Spin–orbit coupling is left out, and the functional describes the f moments of U badly, so what follows may be far from the truth.", "The chief couplings in meV, each with the first atom's number of such neighbours: U–U +4.0 (1 at 3.77 Å), +2.7 (2 at 3.77 Å), −2.7 (1 at 3.77 Å), +19.4 (1 at 3.92 Å), +4.2 (2 at 4.00 Å), +2.4 (2 at 4.00 Å), +2.7 (4 at 5.60 Å), +1.8 (2 at 5.65 Å), +1.2 (2 at 5.65 Å), −1.4 to +0.4 (4 at 6.88 Å).", "All of one atom's couplings add up to: U +55.1 meV. The model fades them out between 7 and 14 Å, and each sum is of the faded ones, though the chief couplings are given whole. Pairs that the crystal's symmetry relates have different couplings in this order, which no Heisenberg model on a rigid lattice would give. The couplings are therefore averaged for all but the magnons, and then add up to: U +55.1 meV.", "In the model this order is stable against every small turn, so no spiral, canting or other order lies lower.", "In a classical Monte Carlo (UppASD) it orders at 150 K, against 213 K in mean field. The Curie–Weiss temperature is +213 K.", "Magnons, by UppASD's linear spin-wave theory without anisotropy: their band is 59 meV wide, and the stiffness D of ħω = Dq² is 90 meV Å², the geometric mean of three principal values that run from 59 to 120. That is an exchange stiffness A of 2.1 pJ/m. The higher magnons would be broadened by the electrons' spin flips.", "The remaining notes are on the crystal's structure and ground state.", "One compound that might be among its lowest competing phases, U₁₇O₃₁ (from the Materials Project, space group Cm, with 48 atoms in its primitive cell), went uncalculated, so the energy above the hull may be too low.", "The ground state's moments on uranium are the spins alone, without the orbital moments that spin–orbit coupling brings. The real moments on uranium, and their order, may be quite different, and in many such metals they vanish.", "The magnetic order is undecided, since the lowest states are too close to rank with confidence.", "Spin–orbit coupling takes the ground state's density of states at the Fermi level from 0.23 to 0.28 per eV per atom."]}, "run_times": {"this_property": ["r²SCAN single point (20 atoms, 36 k-points, spin-polarised, light settings): 4.7 min on 16 vCPUs (AMD EPYC).", "r²SCAN single point with exchange couplings (20 atoms, 240 k-points, spin-polarised): 1.8 h on 32 vCPUs (AMD EPYC).", "UppASD, classical Heisenberg Monte Carlo temperature scan with the model's ground state and spin waves (8 spins and 864 couplings per cell, supercells of some thousands of spins): 31 s on 16 vCPUs (AMD EPYC).", "Together these used 60 vCPU-hours."]}}